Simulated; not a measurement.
{"formula": "HfCo", "space_group": "Pm-3m", "property": "a calculation that gave no result", "of": "relaxed structure and ground state", "method": {"name": "optB88-vdW", "program": "VASP 6.6.1", "in_general": "The crystal is relaxed with density functional theory in VASP, a plane-wave PAW code, using optB88-vdW, a nonlocal van der Waals functional, with spin. DFT starts from a learned potential's guess (PET-MAD or PET-OMat) where that lies near the starting structure, and from the starting structure too where the guess goes far. A few collinear magnetic orders are tried wherever a moment survives, and the relaxation keeps the starting symmetry unless such an order lowers it. All this is at 0 K, for perfectly ordered crystals, without zero-point energy, spin–orbit coupling or a Hubbard U. VASP gives the energies, forces and stresses, and our own optimiser moves the atoms and the cell, with the stress corrected for the finite cutoff."}, "notes": ["Its times may leave out other runs that it had begun."], "structure": {"relaxed_in": null, "starting_structure": "a measured one from the Crystallography Open Database", "before_relaxation": {"space_group": "Pm-3m", "cell": {"a": 3.164}, "sites": [["Hf", "1a", 0, 0, 0], ["Co", "1b", 0.5, 0.5, 0.5]]}}, "notes_on_the_results": {"notes": ["The electrons settled in another state when the bands were calculated."]}, "run_times": {"this_calculation": ["VASP, optB88-vdW single point, 19 runs (light settings): from 12 s (2 atoms, 1,372 k-points) to 15 min (8 atoms, 432 k-points, spin-polarised) on 16 vCPUs, summing to 34 min.", "The learned potential PET-OMat, finite-difference Hessian to precondition DFT's relaxation, 19 runs: from 6 s to 9 s (both of those: 2 atoms) on 4 vCPUs (AMD EPYC), summing to 2.5 min.", "VASP, optB88-vdW relaxation, 19 runs: from 50 s (2 atoms, 3,456 k-points, 3 steps) to 16 min (4 atoms, 1,728 k-points, spin-polarised, 3 steps) on 16 vCPUs, summing to 93 min.", "VASP, optB88-vdW relaxation, unconverged (2 atoms, 1,458 k-points, spin-polarised, 26 steps): 5.2 min on 16 vCPUs (AMD EPYC).", "VASP, optB88-vdW single point with band energies, 3 runs (2 atoms, 3,456 k-points, bands at 140 k-points, spin-polarised): 50 to 58 s each on 16 vCPUs (Intel Xeon), summing to 2.7 min.", "Together these used 36 vCPU-hours."]}}